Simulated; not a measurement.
{"formula": "AgCuIn2Se4", "space_group": "I-42m", "property": "Bader charges", "method": {"name": "r²SCAN+rVV10, with Bader's analysis of the density", "program": "our DFT code", "known_error": "In our tests on over 100 crystals, our DFT code's and VASP's mean charges of an element differed by 0.01 e in the median, and by about 0.3 e at most, in perchlorates, where our DFT code's match a calculation with all the electrons."}, "notes": ["A Bader charge is not an oxidation state: in a salt it's usually smaller, and in an alloy it also counts how the atoms share the space.", "Our own script averages the atoms' charges, and gives any maximum of the density on a bond between two like atoms of a non-metal or metalloid to those atoms.", "Electrons between the atoms, as in an electride, count as an atom's unless the density has a maximum there.", "The remaining notes are on the crystal's structure and ground state.", "r²SCAN+rVV10 puts Cu's and Ag's filled d levels too high, so such a compound's gap is typically 0.6 to 1.1 eV too narrow, and can close."], "values": {"mean_charges_e": {"Ag": 0.29, "Cu": 0.42, "In": 1.12, "Se": -0.74}, "mean_basin_volumes_Å3": {"Ag": 23.4, "Cu": 15.4, "In": 21.3, "Se": 31.2}}, "structure": {"cell": {"a": 5.921, "c": 11.774}, "sites": [["Ag", "2a", 0, 0, 0], ["Cu", "2b", 0, 0, 0.5], ["In", "4d", 0, 0.5, 0.25], ["Se", "8i", 0.2338, 0.2338, 0.3825]], "relaxed_in": "r²SCAN+rVV10", "starting_structure": "a calculated one from the Alexandria database"}, "ground_state": {"method": "r²SCAN+rVV10", "program": "our DFT code", "energy_above_hull_meV_per_atom": 6, "magnetic_order": "none"}, "run_times": {"this_property": ["Our DFT code, r²SCAN+rVV10 single point with Bader charges (8 atoms, 432 k-points): 39 s on 4 vCPUs (AMD EPYC)."]}}